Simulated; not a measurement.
{"formula": "La2CoCu", "space_group": "P2_1/m", "property": "orbital make-up of the electronic states", "method": {"name": "r²SCAN, with Löwdin's projections of the states", "program": "our DFT code", "known_error": "In our tests on 61 crystals, our DFT code and VASP agreed within 0.05 eV on a centre and 1 point on a share nine times in ten, but another choice of orbitals often changes a share by 10 to 60% of itself, and typically moves a centre by 0.1 eV, or by 0.3 for an early metal's d and 0.7 for a metal's p."}, "notes": ["Our DFT code projects the states on free atoms' orbitals, made orthogonal by Löwdin's method, and our own script averages over energy, so counts and shares are approximate.", "A shell's centre is the mean energy of the middle 80% of its filled states, over all its element's atoms, and its marks are the means around their 10% and 90% points. Its count includes its share of the bonds, so a formally empty shell has one too.", "Energies are from the Fermi level, and states are counted down to −12 eV, or −17 for La 5d. A shell may have gaps between its marks, so its centre is a mean and needn't be a level. Weight in a distant band can pull a mark far out, and the centre too.", "Densities of states are of both spins, and are converged to about 5%, except beside narrow peaks and in dips. Those at the Fermi level are averaged over about 0.1 eV, so beside a steep edge they take in its tail.", "The rest of the states lies in shells that aren't named, such as most elements' outer s, or in no orbital, as between the atoms. Most metals' empty p shells aren't projected on, so their neighbours' counts and shares take in part of that weight.", "The d shell of La is wide enough to take in part of the neighbours' states, so its weight in the filled states and at the Fermi level can be too high.", "The f shell of La is empty in the free atom, so its count is mixed in from other states, and its weight in the filled states and at the Fermi level depends much on the projection.", "The remaining notes are on the crystal's structure and ground state.", "r²SCAN puts the magnetic metals Cr, Fe and Co too low in energy beside many of their compounds, so one that has been made can seem unstable, most of all where that element is among its competing phases.", "r²SCAN can give a metal moments that are too large, or that the real one lacks, and can choose the wrong order."], "values": {"filled_shells": {"La 5d": {"electrons_per_atom": 2.4, "centre_eV": -1.75, "lower_mark_eV": -3.8, "upper_mark_eV": -0.3}, "La 4f": {"electrons_per_atom": 0.2, "centre_eV": -1.36, "lower_mark_eV": -3.4, "upper_mark_eV": -0.2}, "Co 3d": {"electrons_per_atom": 7.9, "centre_eV": -1.66, "lower_mark_eV": -2.8, "upper_mark_eV": -0.7}, "Cu 3d": {"electrons_per_atom": 9.7, "centre_eV": -3.29, "lower_mark_eV": -3.5, "upper_mark_eV": -2.6}}, "states_at_the_fermi_level_per_eV_per_atom": 0.68, "mean_states_per_eV_per_atom_in_ranges_from_the_fermi_level": {"−1.5 to 0 eV": 1.18, "−0.3 to 0 eV": 0.86, "0 to 0.3 eV": 0.71, "0 to 1.5 eV": 1.06}, "shares_at_the_fermi_level_percent": {"La 5d": 53, "Co 3d": 19, "La 4f": 6, "Cu 3d": 2, "the rest": 21}, "states_at_the_fermi_level_per_eV_per_atom_of_its_element": {"La 5d": 0.72, "La 4f": 0.079, "Co 3d": 0.51, "Cu 3d": 0.062}}, "structure": {"cell": {"a": 5.479, "b": 4.641, "c": 8.037, "beta": 111.83}, "sites": [["La", "2e", 0.1983, 0.25, 0.4248], ["La", "2e", 0.2259, 0.25, 0.9342], ["Co", "2e", 0.6319, 0.25, 0.2777], ["Cu", "2e", 0.6212, 0.25, 0.7749]], "relaxed_in": "r²SCAN", "starting_structure": "a calculated one from the Alexandria database"}, "ground_state": {"method": "r²SCAN", "program": "our DFT code", "energy_above_hull_meV_per_atom": 104, "magnetic_order": "antiferromagnetic"}, "notes_on_the_results": {"notes": ["Within 1.5 eV of the Fermi level the density of states, per eV and atom and averaged over about 0.1 eV, is highest (1.90) at −1.20 eV. It stays above half of that from −1.43 to −0.73 eV. Within 1.5 eV of the Fermi level it is lowest (0.67) at +0.05 eV."]}, "run_times": {"this_property": ["Our DFT code, r²SCAN single point with density of states (16 atoms, 168 k-points, 840-point k-mesh for the density of states, spin-polarised): 3.1 min on 16 vCPUs (AMD EPYC)."]}}